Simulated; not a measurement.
{"material": "amorphous SiO₂/largely crystalline HfO₂ with an oxide layer of 75% Ge and 25% Gd", "family": "dipole layers between amorphous silica and largely crystalline hafnia", "design": {"dopant": "Gd", "codopant": "Ge", "share": 75}, "added_cations_1e14_per_cm2": {"Gd": 1.81, "Ge": 5.44}, "method": "Learned potentials made this structure. NEP89 quenched the two films, and PET-MAD relaxed them, and then, with every mass set to 25 u, melted the middle of the stack at 5000 K, held it at 3200 K for 4.5 ps, cooled it to 1400 K in 9 ps and then to 100 K, and relaxed it. r²SCAN in VASP at 420 eV (PAW, Γ point, dipole correction) then relaxed it for up to 12 steps, towards 0.12 eV/Å. Atoms tagged 0 stayed where the potentials put them, and those tagged 2 moved as one body. A threshold shift is the vacuum step of a blank, which is the same stack with a layer of HfO₂, less this stack's. The learned potential is poor for open 4f shells, so it melted Y in place of Gd, and only the DFT relaxation tells the two apart. There Gd is trivalent, with its 4f electrons held in the core, so their levels are left out of the gap. Our DFT code has no PAW file of Eu, Gd or Yb with 4f in the core, so VASP calculated these cells. The undoped ones are our DFT code's.", "check_against_measurements": "This method missed its check: for six elements, differences between mean shifts were 0.32 V off, where 0.25 was allowed and predicting no change gives 0.44. That supports a large change's direction, and not its size. The other quantities are unchecked. Measured with Gd alone, in other stacks: about −0.35 V from a cap of unknown dose, though +0.11 V without the gate's silicon overlayer (Caraveo-Frescas et al., Applied Physics Letters, 2012). No measured shift was compared for Ge.", "limits": "There is no silicon channel, gate metal or fixed charge, and the layer was put at the interface by hand. The potentials have no explicit long-range electrostatics. PET-MAD's energies favour large dipoles more than r²SCAN's do, so it probably exaggerates differences between layers. The slab's free faces can set its gap. The melt's height is fixed by an assumed volume for each oxide, which the added thickness mostly repeats.", "note": "This is one small glass. Its step scatters from glass to glass by 0.6 to 1.2 V, depending on the layer, so only the mean of many is a prediction. A state's shares are of its weight inside VASP's PAW spheres, and another division would give other shares.", "zero_of_the_shifts": "The blank only adds HfO₂ to HfO₂, which should shift nothing, yet its vacuum step lies 0.26 ± 0.05 V from that of the stack with no layer, for an unknown cause. So the zero of these shifts is unsure by about that much, and those from the blank were mostly more negative than the measured ones. This layer's mean shift is negative from the blank and positive from the stack with no layer, so the calculation doesn't show which way it moves a threshold.", "threshold_shift_of_all_cells_V": {"mean": -0.176, "standard_error": 0.08, "cells": 125, "mean_from_the_stack_with_no_layer": 0.092}, "r2SCAN": {"vacuum_step_hafnia_less_silica_eV": -0.886, "slab_gap_eV": 3.278, "highest_filled_state_shares": {"O": 0.92, "Si": 0.0, "Hf": 0.08, "Ge": 0.0, "Gd": 0.0}, "lowest_empty_state_shares": {"O": 0.38, "Si": 0.0, "Hf": 0.19, "Ge": 0.24, "Gd": 0.18}, "threshold_shift_V": -0.791, "largest_force_left_eV_per_angstrom": 0.111, "dopants": {"Gd": {"effective_coordination_number": 5.84, "oxygen_bond_angstrom": 2.3, "share_of_its_oxygens_on_Si": 0.0, "share_of_its_oxygens_on_Hf": 0.92}, "Ge": {"effective_coordination_number": 4.07, "oxygen_bond_angstrom": 1.765, "share_of_its_oxygens_on_Si": 0.35, "share_of_its_oxygens_on_Hf": 0.61}}, "Si_O_Si_bridges": 43, "oxygens_on_one_Si": 10, "O_O_bonds": 0}, "structure_from_the_learned_potentials": {"cell_angstrom": [10.5, 10.5, 29.0], "elements": "O O O O Si O O Si Si Si O O Si O O O O Si Si O O O O O Si Si O Si O O O O O Si Si Si O Si Si Si Si O O O O O O Si O O O O O O O O O O Si Si Si O O Si O O Si O O O Si O O O Hf O O Hf O O O Hf O O Hf O Hf Hf O O O O Hf Hf Hf O O O Hf Hf O O O O O O O Hf Hf Hf Hf O O Hf Hf O O O O Hf O O Hf Hf O Hf O Hf O O O Hf O O O O O O Hf O O O O O O O O O O Ge Ge Gd O Ge O O O Ge Ge O O O O O Ge Gd O", "tags": "01001011111001110110111010011010100000000111001001101010000100000110111021211212122221222112111221122222221111111222111112112112121212122222121111111111111111111111111", "positions_angstrom": [[6.782, 2.084, 7.384], [9.785, 7.326, 12.554], [2.41, 1.189, 8.182], [6.141, 0.869, 5.145], [2.249, 8.01, 13.277], [6.708, 7.78, 6.413], [5.179, 10.455, 15.113], [10.154, 0.892, 11.412], [0.13, 4.971, 9.642], [5.266, 0.813, 13.67], [2.208, 3.271, 12.135], [4.824, 8.987, 5.266], [7.979, 6.825, 6.831], [5.513, 10.415, 12.34], [4.956, 6.075, 9.693], [1.407, 5.514, 10.596], [10.348, 5.186, 8.067], [2.311, 0.413, 9.665], [8.74, 7.142, 9.712], [9.706, 1.882, 7.787], [1.158, 0.936, 10.717], [10.042, 9.958, 12.16], [9.248, 5.651, 10.172], [5.014, 4.557, 7.582], [5.098, 10.238, 10.785], [10.426, 5.354, 6.451], [1.465, 5.712, 5.999], [2.756, 2.788, 13.586], [2.097, 9.367, 9.222], [2.702, 5.34, 8.277], [0.685, 3.426, 9.897], [10.083, 3.88, 5.895], [9.492, 1.963, 12.446], [9.359, 0.531, 8.621], [7.016, 2.098, 5.772], [4.957, 0.007, 5.873], [5.346, 5.989, 5.323], [6.513, 0.741, 8.242], [1.21, 9.049, 7.905], [5.143, 7.518, 5.933], [9.977, 2.309, 6.241], [8.091, 6.373, 13.984], [9.881, 8.188, 10.21], [1.363, 2.422, 14.417], [9.336, 6.486, 5.956], [7.905, 10.429, 8.26], [3.656, 0.418, 10.531], [2.366, 6.455, 7.15], [0.948, 1.643, 5.906], [6.636, 1.677, 13.805], [6.052, 0.656, 9.811], [7.331, 5.355, 7.02], [3.076, 6.649, 13.275], [8.602, 1.874, 5.432], [3.543, 3.827, 9.991], [1.222, 7.476, 7.695], [6.362, 3.542, 5.372], [3.753, 7.246, 6.796], [2.174, 0.802, 6.586], [5.733, 7.098, 10.7], [5.979, 4.816, 6.301], [10.334, 9.829, 8.18], [5.356, 10.391, 7.471], [4.13, 4.898, 8.898], [1.809, 9.721, 6.558], [3.197, 9.222, 13.782], [2.051, 3.975, 10.707], [3.577, 0.885, 5.765], [9.178, 0.936, 10.147], [7.294, 7.313, 10.378], [10.477, 8.476, 11.682], [8.545, 7.534, 8.151], [7.727, 5.718, 22.029], [4.331, 1.899, 18.084], [2.475, 6.837, 22.325], [8.536, 5.186, 16.707], [4.471, 6.851, 18.323], [9.477, 1.585, 22.327], [0.101, 10.375, 15.348], [7.725, 8.244, 21.837], [3.852, 1.59, 13.473], [4.225, 4.253, 23.425], [4.217, 2.996, 21.842], [5.975, 8.209, 23.788], [2.475, 1.588, 22.327], [0.612, 7.483, 18.041], [5.977, 6.835, 22.32], [4.224, 9.502, 23.423], [2.478, 5.403, 23.855], [9.408, 7.678, 15.73], [10.49, 2.13, 16.936], [0.722, 8.243, 21.839], [0.682, 8.739, 16.29], [2.779, 0.541, 18.366], [4.183, 3.004, 19.721], [5.978, 5.401, 23.849], [0.723, 2.994, 21.844], [8.011, 9.815, 17.998], [7.818, 8.617, 19.732], [5.976, 1.586, 22.325], [9.476, 2.958, 23.797], [2.473, 8.21, 23.795], [5.975, 0.15, 23.852], [2.476, 0.152, 23.853], [4.225, 0.471, 22.033], [7.725, 2.993, 21.841], [5.988, 4.356, 19.158], [2.312, 5.931, 18.21], [7.744, 3.062, 19.741], [9.458, 5.983, 18.369], [4.245, 8.479, 19.704], [0.107, 5.252, 14.605], [5.761, 6.368, 12.186], [0.725, 9.499, 23.424], [7.726, 9.498, 23.422], [9.476, 0.148, 23.853], [3.076, 4.484, 19.175], [2.534, 9.604, 19.893], [4.296, 9.747, 18.073], [9.445, 0.741, 18.44], [9.46, 7.208, 20.075], [7.726, 0.469, 22.035], [3.98, 5.787, 14.782], [9.967, 4.009, 15.991], [9.475, 8.207, 23.791], [0.753, 8.637, 19.773], [2.657, 1.726, 20.065], [7.727, 4.252, 23.422], [6.012, 1.902, 20.165], [9.474, 5.401, 23.851], [2.917, 5.802, 16.375], [0.726, 4.25, 23.428], [5.095, 7.676, 15.418], [5.974, 2.961, 23.793], [2.397, 7.113, 20.029], [0.726, 0.467, 22.034], [0.728, 5.716, 22.035], [2.474, 2.96, 23.799], [9.478, 6.835, 22.322], [4.217, 8.246, 21.839], [8.822, 4.657, 19.558], [4.225, 5.72, 22.034], [9.325, 1.808, 20.117], [2.533, 0.948, 16.418], [6.047, 9.556, 19.862], [1.586, 8.378, 11.856], [1.032, 7.83, 14.407], [0.528, 4.924, 17.686], [6.024, 7.086, 20.298], [4.039, 9.092, 15.338], [5.925, 6.053, 18.908], [6.084, 0.575, 18.182], [7.364, 6.965, 18.193], [8.091, 2.56, 13.347], [5.981, 5.278, 14.731], [0.733, 10.124, 18.068], [9.525, 9.738, 19.98], [9.924, 6.796, 14.203], [6.854, 5.411, 13.183], [8.746, 2.993, 14.866], [3.529, 3.976, 14.289], [7.832, 1.989, 18.031], [2.663, 8.717, 16.367], [7.455, 3.962, 12.445], [1.016, 1.298, 15.725], [7.198, 6.906, 15.885], [5.088, 8.598, 10.588]]}, "structure_after_r2SCAN": {"cell_angstrom": [10.5, 10.5, 29.0], "elements": "O O O O Si O O Si Si Si O O Si O O O O Si Si O O O O O Si Si O Si O O O O O Si Si Si O Si Si Si Si O O O O O O Si O O O O O O O O O O Si Si Si O O Si O O Si O O O Si O O O Hf O O Hf O O O Hf O O Hf O Hf Hf O O O O Hf Hf Hf O O O Hf Hf O O O O O O O Hf Hf Hf Hf O O Hf Hf O O O O Hf O O Hf Hf O Hf O Hf O O O Hf O O O O O O Hf O O O O O O O O O O Ge Ge Gd O Ge O O O Ge Ge O O O O O Ge Gd O", "tags": "01001011111001110110111010011010100000000111001001101010000100000110111021211212122221222112111221122222221111111222111112112112121212122222121111111111111111111111111", "positions_angstrom": [[6.782, 2.084, 7.384], [9.95, 7.396, 12.57], [2.41, 1.189, 8.182], [6.141, 0.869, 5.145], [2.348, 8.249, 13.243], [6.708, 7.78, 6.413], [5.316, 10.717, 15.047], [10.201, 0.979, 11.403], [0.15, 5.031, 9.646], [5.43, 1.045, 13.603], [2.301, 3.484, 12.163], [4.824, 8.987, 5.266], [7.979, 6.825, 6.831], [5.603, 10.565, 12.323], [4.935, 6.093, 9.724], [1.458, 5.606, 10.534], [10.348, 5.186, 8.067], [2.333, 0.423, 9.667], [8.748, 7.204, 9.724], [9.706, 1.882, 7.787], [1.198, 0.993, 10.704], [10.07, 10.056, 12.178], [9.288, 5.729, 10.188], [5.014, 4.557, 7.582], [5.129, 10.288, 10.804], [10.426, 5.354, 6.451], [1.465, 5.712, 5.999], [2.901, 3.018, 13.591], [2.103, 9.378, 9.216], [2.702, 5.34, 8.277], [0.683, 3.49, 9.961], [10.083, 3.88, 5.895], [9.614, 2.114, 12.405], [9.359, 0.531, 8.621], [7.016, 2.098, 5.772], [4.957, 0.007, 5.873], [5.346, 5.989, 5.323], [6.513, 0.741, 8.242], [1.21, 9.049, 7.905], [5.143, 7.518, 5.933], [9.977, 2.309, 6.241], [8.212, 6.628, 14.038], [9.86, 8.278, 10.233], [1.519, 2.566, 14.362], [9.336, 6.486, 5.956], [7.905, 10.429, 8.26], [3.672, 0.424, 10.538], [2.366, 6.455, 7.15], [0.948, 1.643, 5.906], [6.832, 1.852, 13.714], [6.056, 0.698, 9.8], [7.331, 5.355, 7.02], [3.182, 6.891, 13.258], [8.602, 1.874, 5.432], [3.543, 3.814, 9.962], [1.222, 7.476, 7.695], [6.362, 3.542, 5.372], [3.753, 7.246, 6.796], [2.174, 0.802, 6.586], [5.734, 7.129, 10.718], [5.979, 4.816, 6.301], [10.334, 9.829, 8.18], [5.356, 10.391, 7.471], [4.13, 4.898, 8.898], [1.809, 9.721, 6.558], [3.297, 9.482, 13.697], [2.077, 4.061, 10.705], [3.577, 0.885, 5.765], [9.206, 0.958, 10.147], [7.291, 7.339, 10.368], [10.529, 8.584, 11.675], [8.545, 7.534, 8.151], [8.017, 6.146, 22.035], [4.588, 2.274, 18.119], [2.765, 7.265, 22.332], [8.678, 5.477, 16.79], [4.765, 7.235, 18.302], [9.767, 2.013, 22.333], [0.267, 10.684, 15.456], [8.015, 8.672, 21.843], [4.064, 1.894, 13.404], [4.515, 4.681, 23.432], [4.507, 3.425, 21.849], [6.266, 8.638, 23.795], [2.765, 2.016, 22.333], [0.847, 7.851, 18.058], [6.267, 7.264, 22.327], [4.514, 9.93, 23.43], [2.768, 5.831, 23.862], [9.569, 7.945, 15.775], [10.707, 2.465, 16.985], [1.012, 8.671, 21.846], [0.86, 9.026, 16.3], [3.039, 0.926, 18.411], [4.467, 3.394, 19.733], [6.268, 5.829, 23.855], [1.013, 3.422, 21.851], [8.32, 10.18, 18.037], [8.104, 9.008, 19.765], [6.266, 2.014, 22.332], [9.766, 3.386, 23.803], [2.763, 8.638, 23.801], [6.265, 0.578, 23.858], [2.766, 0.58, 23.859], [4.515, 0.899, 22.04], [8.015, 3.422, 21.848], [6.27, 4.734, 19.197], [2.525, 6.285, 18.204], [8.035, 3.45, 19.764], [9.687, 6.374, 18.381], [4.506, 8.86, 19.704], [0.244, 5.481, 14.698], [5.817, 6.438, 12.226], [1.015, 9.927, 23.43], [8.016, 9.926, 23.428], [9.766, 0.576, 23.86], [3.381, 4.864, 19.112], [2.807, 9.991, 19.933], [4.525, 10.105, 18.09], [9.722, 1.108, 18.49], [9.744, 7.606, 20.087], [8.016, 0.897, 22.041], [4.115, 6.042, 14.748], [10.068, 4.285, 16.091], [9.765, 8.635, 23.798], [1.026, 9.034, 19.788], [2.944, 2.133, 20.095], [8.017, 4.68, 23.428], [6.299, 2.305, 20.178], [9.765, 5.829, 23.857], [3.11, 6.226, 16.364], [1.016, 4.678, 23.434], [5.213, 7.941, 15.296], [6.265, 3.389, 23.8], [2.678, 7.502, 19.997], [1.016, 0.895, 22.04], [1.018, 6.144, 22.041], [2.764, 3.389, 23.805], [9.768, 7.263, 22.328], [4.507, 8.674, 21.846], [9.088, 5.058, 19.587], [4.515, 6.148, 22.04], [9.612, 2.212, 20.143], [2.757, 1.397, 16.491], [6.321, 9.927, 19.858], [1.648, 8.557, 11.822], [1.164, 8.105, 14.421], [0.731, 5.293, 17.681], [6.282, 7.487, 20.32], [4.177, 9.366, 15.24], [6.195, 6.434, 18.944], [6.356, 0.947, 18.194], [7.652, 7.354, 18.247], [8.291, 2.766, 13.372], [6.111, 5.5, 14.792], [1.001, 10.487, 18.118], [9.802, 10.129, 20.032], [10.07, 7.024, 14.264], [7.0, 5.615, 13.251], [8.943, 3.206, 14.895], [3.594, 4.233, 14.34], [8.142, 2.384, 18.061], [2.821, 9.144, 16.326], [7.651, 4.19, 12.51], [1.221, 1.599, 15.784], [7.31, 7.198, 15.942], [5.114, 8.644, 10.643]]}, "run_times": ["melt and quench of 2 cells with the learned potential PET-MAD, 64 runs (167 atoms): 2,115 to 6,260 s each on 4 vCPUs (AMD EPYC, Intel Xeon).", "r²SCAN relaxation in VASP, 127 runs (167 atoms): 898 to 16,058 s each on 16 vCPUs (AMD EPYC, Intel Xeon).", "HSE06 single point in VASP, 4 runs (167 atoms): 1,691 to 2,529 s each on 16 vCPUs (AMD EPYC).", "r²SCAN relaxation in VASP, with no result as it passed its time limit: 24,004 s on 16 vCPUs (AMD EPYC)."]}